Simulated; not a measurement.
{"title": "The binding of Ni–N pairs in Cu", "host": {"structure": "face-centred cubic", "space_group": "Fm-3m (225)", "sites_in_the_supercell": 108, "its_shortest_side_Å": 10.7}, "method": "Plane-wave PAW DFT in VASP 6.6.1, at 0 K and with no zero-point energy, in one periodic supercell of the ideal crystal. The learned potential PET-MAD proposed starts, and r²SCAN relaxed them. PBEsol and RPBE are single points on those structures, scaled to each one's own volume, and might themselves prefer others. All three share r²SCAN's corrections for a denser k-mesh and for elastic images. Relaxations were at a fixed lattice, at 420 eV on a 2×2×2 shifted mesh. The pairs' began shaken, and any symmetry that they nearly ended with was then made exact. The guests' values are from final single points at 500 eV, on a 4×4×4 shifted mesh, with Gaussian smearing of 0.2 eV extrapolated to none. The denser mesh is 6×6×6 shifted, with r²SCAN's density held, so VASP warns of its stress and forces, which aren't used. The potential relaxed 33 placings of the pair, and r²SCAN 3 of those: the nearest few, and the potential's lowest. So a lower form, or a bound one further apart, can have been missed. Sites are compared without the correction for images, with a replaced atom going to the bulk. Alone, Ni was relaxed with spin. No lone moment over 0.15 μB lasted, so the pairs were first relaxed without spin, and their final points started with moments of one sign. A run with spin began with a few cycles of PBEsol+U, which aren't meant to converge, so that its moments started full. No value has a U.", "definitions": "A binding energy is the total energy of the two lone guests' cells, less that of the pair's cell and the perfect one, so it's positive where they attract. It's corrected for each cell's elastic energy with its periodic images, by point dipoles in an anisotropic continuum, from r²SCAN's stresses and stiffness in all three methods. Each guest is on the site that r²SCAN found lowest for it alone, of those listed as tried, and may shift in a pair. Only the lowest place of each sort is given, and another, such as a second kind of void, can lie within 0.03 eV. The host lacks only the atoms that the guests replace. No further vacancy, antisite or third guest takes part, and nothing precipitates, though any of those may lie far lower. Spins are collinear, with no spin–orbit coupling. A relaxation volume is that by which the free crystal would swell, and a moment is that in the atom's own sphere. A guest's neighbours are the host's atoms up to 0.35 Å beyond its nearest. A lone guest's offset of under 0.1 Å from its site may only be left from a shaken start.", "lab_check": "Pairs of a substitutional and an interstitial guest missed our mark against measurements. For O with Ti, V and Ta in Nb, r²SCAN binds too weakly by 0.19, 0.14 and 0.24 eV (27, 25 and 80%), so its mean error is 37% of their mean binding, where the mark was 30%. The signs and the order are right. Those measurements (Lauf and Altstetter, Acta Metall. 27, 1979) rest on a model of trapping in alloys of a few per cent. No other host, and no interstitial but O, was checked.", "known_errors": "The cell's size is probably the largest error. Going from 108 to 256 atoms moved r²SCAN's binding energy of the closest pair by 0.004 eV (2%) for Al–Al in Cu and 0.005 (10%) for Cu–Cu in Al, but by 0.08 (48%) for Ti–O in Al, whose greatest fell by 0.06 (60%). So one of under about 0.1 eV may be the cell's, even where the methods agree. Relaxing at the coarser settings can leave 0.02 eV, which is 20% of a weak binding of 0.1 eV. In five cases, denser meshes moved r²SCAN's by up to 0.024 eV (at most 14% of a case's largest), and the other two methods', with the shared correction, by up to 0.04 (at most 42%). In two, a higher cutoff with harder datasets moved them by up to 0.008 eV (5%). Those tests moved a lone guest's relaxation volume by up to 1.3 Å³ (20%). A harder search with the same potential, from another seed, found no lower pair in 6 of 6 cases. All these tests were in Al or Cu, but for one of the self-consistent mesh in Mo. Halving the smearing moves a binding energy by 0.005 eV on average (5% of a weak one), and by up to 0.025. No second code has repeated these values.", "host's_volume_per_atom_Å³": {"r²SCAN": 11.39, "PBEsol": 11.31, "RPBE": 12.41}, "lone_guests_in_r²SCAN": {"Ni": {"site": "in place of Cu", "neighbours_Å": "12 Cu at 2.52", "off_its_site_Å": 0.0, "Bader_charge": -0.06, "moment_μB": 0.0, "relaxation_volume_Å³": -1.1, "principal_elastic_dipoles_eV": [-1.1, -1.1, -1.1]}, "N": {"site": "between the sites", "other_sites_tried_eV_above_it": {"off-centre in a vacancy of Cu": 0.79}, "neighbours_Å": "6 Cu at 1.92", "Bader_charge": -1.2, "relaxation_volume_Å³": 10.0, "principal_elastic_dipoles_eV": [10.2, 10.2, 10.2]}}, "pairs": [{"distance_Å": 1.8, "binding_energy_eV": {"r²SCAN": 0.365, "PBEsol": 0.355, "RPBE": 0.329}, "of_which_the_corrections_eV": {"for_images": -0.006, "to_the_densest_mesh": -0.013}, "r²SCAN": {"shared_neighbours": 4, "change_in_relaxation_volume_Å³": -0.3, "host's_largest_move_Å": 0.13, "Ni": {"neighbours_Å": "4 Cu at 2.48, 4 Cu at 2.56, 4 Cu at 2.69", "off_its_site_Å": 0.1, "Bader_charge": 0.15, "moment_μB": 0.0}, "N": {"neighbours_Å": "4 Cu at 1.92, 1 Cu at 1.95", "Bader_charge": -1.17, "moment_μB": 0.0}}}, {"distance_Å": 3.14, "binding_energy_eV": {"r²SCAN": -0.066, "PBEsol": -0.064, "RPBE": -0.059}, "of_which_the_corrections_eV": {"for_images": -0.006, "to_the_densest_mesh": -0.01}, "r²SCAN": {"shared_neighbours": 3, "change_in_relaxation_volume_Å³": -0.2, "host's_largest_move_Å": 0.13, "Ni": {"neighbours_Å": "3 Cu at 2.49, 6 Cu at 2.53, 3 Cu at 2.56", "off_its_site_Å": 0.05, "Bader_charge": -0.06, "moment_μB": 0.0}, "N": {"neighbours_Å": "3 Cu at 1.91, 3 Cu at 1.92", "Bader_charge": -1.2, "moment_μB": 0.0}}}, {"distance_Å": 4.04, "binding_energy_eV": {"r²SCAN": -0.007, "PBEsol": -0.008, "RPBE": -0.007}, "of_which_the_corrections_eV": {"for_images": -0.005, "to_the_densest_mesh": -0.011}, "r²SCAN": {"shared_neighbours": 1, "change_in_relaxation_volume_Å³": -0.1, "host's_largest_move_Å": 0.13, "Ni": {"neighbours_Å": "1 Cu at 2.46, 1 Cu at 2.49, 2 Cu at 2.50, 3 Cu at 2.51, 1 Cu at 2.53, 4 Cu at 2.54", "off_its_site_Å": 0.04, "Bader_charge": -0.06, "moment_μB": 0.0}, "N": {"neighbours_Å": "1 Cu at 1.91, 5 Cu at 1.92", "Bader_charge": -1.2, "moment_μB": 0.0}}}], "greatest_binding_energy_of_these_eV": {"r²SCAN": 0.365, "PBEsol": 0.355, "RPBE": 0.329}, "the_methods'_agreement": {"the_closest_form": "attracts in r²SCAN, PBEsol and RPBE", "each_method's_lowest_form": "attracts in r²SCAN, PBEsol and RPBE", "methods_that_prefer_another_form_than_r²SCAN's_by_over_0.02_eV": "none"}, "pairing_constant": {"about": "The number of pairs over the product of the lone guests' numbers, all three counted per host atom, in a dilute solution at equilibrium. It's summed over the listed forms that bind, each by its number of orientations, and has no vibrational or magnetic entropy, so it's good only to an order of magnitude at best. It's less sure where a lone guest rattles on its site, as F does in Cu, whose 24 orientations could as well count as one. The guests may not move fast enough to reach it.", "log10_at_100_°C": {"r²SCAN": 5.7, "PBEsol": 5.6, "RPBE": 5.2}, "log10_at_400_°C": {"r²SCAN": 3.5, "PBEsol": 3.4, "RPBE": 3.2}}, "atoms_near_r²SCAN's_lowest_pair_Å": "Ni 0.00 0.00 0.00; N 0.00 0.00 1.80; Cu 1.92 0.00 1.88; Cu -1.92 0.00 1.88; Cu 0.00 1.92 1.88; Cu 0.00 -1.92 1.88; Cu 0.00 0.00 3.76; Cu 1.80 0.00 -1.70; Cu -1.80 0.00 -1.70; Cu 0.00 1.80 -1.70; Cu 0.00 -1.80 -1.70; Cu 1.81 1.81 0.07; Cu -1.81 1.81 0.07; Cu 1.81 -1.81 0.07; Cu -1.81 -1.81 0.07; Cu 1.81 1.81 3.69; Cu -1.81 1.81 3.69; Cu 1.81 -1.81 3.69; Cu -1.81 -1.81 3.69", "run_times": ["a reference's energy against its size, by r²SCAN in VASP (1 atoms): 138 s on 32 vCPUs (AMD EPYC).", "a reference's energy against its size, by PBEsol in VASP (1 atoms): 50 s on 32 vCPUs (AMD EPYC).", "a reference's energy against its size, by RPBE in VASP (1 atoms): 55 s on 32 vCPUs (AMD EPYC).", "a relaxation by r²SCAN at the quick settings, in VASP, 9 runs (108 to 109 atoms): 539 to 2,849 s each on 32 vCPUs (AMD EPYC, Intel Xeon).", "the strained host, for its stiffness, by r²SCAN in VASP, 6 runs (1 atoms): 391 to 592 s each on 32 vCPUs (AMD EPYC).", "tests of the perfect cell for a distortion and a moment, by r²SCAN in VASP (108 atoms): 4,659 s on 32 vCPUs (AMD EPYC).", "a single point by r²SCAN at the final settings, and on a denser mesh with its density held, in VASP, 7 runs (108 to 109 atoms): 1,331 to 24,081 s each on 32 vCPUs (AMD EPYC, Intel Xeon).", "a search with the learned potential PET-MAD, 6 runs: 26 to 178 s each on 8 vCPUs (AMD EPYC, Intel Xeon).", "a single point by PBEsol at the final settings, in VASP, 6 runs (108 to 109 atoms): 366 to 2,224 s each on 32 vCPUs (AMD EPYC, Intel Xeon).", "a single point by RPBE at the final settings, in VASP, 6 runs (108 to 109 atoms): 449 to 1,917 s each on 32 vCPUs (AMD EPYC, Intel Xeon)."]}